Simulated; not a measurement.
{"series": "on α-cristobalite SiO₂(101) with 4.9 single silanols per nm²: first MI₄ binds at O–H and loses I as HI; and in this step H₂O replaces the grafted group's I with OH, releasing HI", "what_changes": "the central atom M", "about": "These values are gathered from the members' own records, and the series may have further members that aren't given here. A pair of members is compared in the methods that have both. The methods disagree on it if two put it in opposite orders, each by more than any stated margin, and it's otherwise too close to tell if one is within that margin. Signs are counted likewise. A percentage is null where the mean size is within the margin. Agreement between methods doesn't show that they're right.", "quantities": [{"quantity": "the barrier from the lowest earlier minimum on the surface to the saddle, in eV", "methods_and_checks": [{"for": ["Ge", "Si", "Sn", "Ti"], "about": "Plane-wave PAW DFT on slabs in VASP 6.6.1, with no zero-point terms. A learned potential proposed the structures, r²SCAN+rVV10 converged them, and any other method is a single point on those. This sort of step missed our check against measurements. Against 4 measured apparent activation energies, of silanes with silica's OH and of water with Al–CH₃, with zero-point terms added, r²SCAN+rVV10 was off by 0.27 eV on average (31% of their mean size), and too low in 2. On the same structures the error was 0.26 eV (30%) in HSE06-D3(BJ), 0.28 eV (33%) in rev-vdW-DF2, 0.48 eV (56%) in RPBE. Of 5 differences over 0.3 eV between those cases, r²SCAN+rVV10 had the right sign in 3, and was off by 0.45 eV (55%) on average. One reference was measured in supercritical CO₂, and one is our slope through two measured rates. No barrier of a metal precursor, or on a nitride, was checked. As a rough test of energies, one molecule's ligand exchanges in r²SCAN+rVV10 released this share of a whole cycle's measured heat, which includes the film's condensation: 72% for Al₂O₃. These checks, and any counts of repeated searches, are from calculations in our DFT code, another code. On our DFT code's structures for 81 cases, VASP's barriers and energies differed from that code's by a mean 0.016 eV in r²SCAN+rVV10 (1.4% of their mean size), by 0.009 eV or less in HSE06-D3(BJ) and RPBE (under 1%), and by 0.031 eV in rev-vdW-DF2 (3%). In the 38 quickest of 64 cases that were repeated whole, r²SCAN+rVV10's values differed by a median 0.013 eV (1%). But three of those searches ended with another path or site, and had values up to fourfold, or 1.5 eV, apart. RPBE has no dispersion term, so can put a state that dispersion binds, as it does a large adsorbed molecule, far too high. The methods' agreement is therefore also counted without it. A value “on a cluster” is a hybrid's on the slab, corrected to the named method on a cluster that is cut from it, and so isn't independent of that hybrid's."}, {"for": ["Zr"], "about": "Plane-wave PAW DFT on slabs in VASP 6.6.1, with no zero-point terms. A learned potential proposed the structures, r²SCAN+rVV10 converged them, and any other method is a single point on those. This sort of step missed our check against measurements. Against 4 measured apparent activation energies, of silanes with silica's OH and of water with Al–CH₃, with zero-point terms added, r²SCAN+rVV10 was off by 0.27 eV on average (31% of their mean size), and too low in 2. On the same structures the error was 0.26 eV (30%) in HSE06-D3(BJ), 0.28 eV (33%) in rev-vdW-DF2, 0.48 eV (56%) in RPBE. Of 5 differences over 0.3 eV between those cases, r²SCAN+rVV10 had the right sign in 3, and was off by 0.45 eV (55%) on average. One reference was measured in supercritical CO₂, and one is our slope through two measured rates. No barrier of a metal precursor, or on a nitride, was checked. As a rough test of energies, one molecule's ligand exchanges in r²SCAN+rVV10 released this share of a whole cycle's measured heat, which includes the film's condensation: 72% for Al₂O₃. These checks, and any counts of repeated searches, are from calculations in our DFT code, another code. On our DFT code's structures for 81 cases, VASP's barriers and energies differed from that code's by a mean 0.016 eV in r²SCAN+rVV10 (1.4% of their mean size), by 0.009 eV or less in HSE06-D3(BJ) and RPBE (under 1%), and by 0.031 eV in rev-vdW-DF2 (3%). In the 38 quickest of 64 cases that were repeated whole, r²SCAN+rVV10's values differed by a median 0.013 eV (1%). But three of those searches ended with another path or site, and had values up to fourfold, or 1.5 eV, apart. RPBE has no dispersion term, so can put a state that dispersion binds, as it does a large adsorbed molecule, far too high. The methods' agreement is therefore also counted without it."}], "members": [{"member": "Ge", "r²SCAN+rVV10": 1.05, "CCSD(T) on a cluster": 1.36, "HSE06-D3(BJ)": 1.19, "rev-vdW-DF2": 1.08, "RPBE": 1.31, "ωB97M-V on a cluster": 1.21}, {"member": "Si", "r²SCAN+rVV10": 0.82, "CCSD(T) on a cluster": 1.05, "HSE06-D3(BJ)": 0.91, "rev-vdW-DF2": 0.86, "RPBE": 1.09, "ωB97M-V on a cluster": 0.93}, {"member": "Sn", "note": "Its own record lists a doubt. Its saddle is very loose, or another motion's.", "r²SCAN+rVV10": 1.14, "CCSD(T) on a cluster": 1.26, "HSE06-D3(BJ)": 1.15, "rev-vdW-DF2": 1.06, "RPBE": 1.05, "ωB97M-V on a cluster": 1.24}, {"member": "Ti", "r²SCAN+rVV10": 0.94, "CCSD(T) on a cluster": 1.13, "HSE06-D3(BJ)": 0.98, "rev-vdW-DF2": 0.82, "RPBE": 0.61, "ωB97M-V on a cluster": 1.09}, {"member": "Zr", "note": "Its own record lists a doubt. Its saddle is very loose, or another motion's.", "r²SCAN+rVV10": 0.96, "HSE06-D3(BJ)": 1.04, "rev-vdW-DF2": 0.88, "RPBE": 1.37}], "agreement": {"margin": 0.03, "all methods but CCSD(T) on a cluster and RPBE and ωB97M-V on a cluster": {"on_each_member's_sign": {"agree": 5, "disagree": 0}, "on_each_pair's_order": {"agree": 6, "disagree": 2, "too_close_to_tell": 2}}, "all methods": {"on_each_member's_sign": {"agree": 5, "disagree": 0}, "on_each_pair's_order": {"agree": 3, "disagree": 5, "too_close_to_tell": 2}}, "HSE06-D3(BJ) against r²SCAN+rVV10": {"on_each_member's_sign": {"agree": 5, "disagree": 0}, "on_each_pair's_order": {"agree": 8, "disagree": 1, "too_close_to_tell": 1}, "mean_difference": 0.072, "mean_absolute_difference_as_percent_of_the_mean_size": 7.3, "mean_absolute_difference_in_changes_between_members_as_percent_of_their_mean_size": 41.3}, "rev-vdW-DF2 against r²SCAN+rVV10": {"on_each_member's_sign": {"agree": 5, "disagree": 0}, "on_each_pair's_order": {"agree": 6, "disagree": 1, "too_close_to_tell": 3}, "mean_difference": -0.042, "mean_absolute_difference_as_percent_of_the_mean_size": 7.1, "mean_absolute_difference_in_changes_between_members_as_percent_of_their_mean_size": 57.3}, "RPBE against r²SCAN+rVV10": {"on_each_member's_sign": {"agree": 5, "disagree": 0}, "on_each_pair's_order": {"agree": 4, "disagree": 5, "too_close_to_tell": 1}, "mean_difference": 0.104, "mean_absolute_difference_as_percent_of_the_mean_size": 27.7, "mean_absolute_difference_in_changes_between_members_as_percent_of_their_mean_size": 245.3}, "CCSD(T) on a cluster against r²SCAN+rVV10": {"on_each_member's_sign": {"agree": 4, "disagree": 0}, "on_each_pair's_order": {"agree": 5, "disagree": 1}, "mean_difference": 0.213, "mean_absolute_difference_as_percent_of_the_mean_size": 21.5, "mean_absolute_difference_in_changes_between_members_as_percent_of_their_mean_size": 57.0}, "ωB97M-V on a cluster against r²SCAN+rVV10": {"on_each_member's_sign": {"agree": 4, "disagree": 0}, "on_each_pair's_order": {"agree": 5, "disagree": 0, "too_close_to_tell": 1}, "mean_difference": 0.13, "mean_absolute_difference_as_percent_of_the_mean_size": 13.2, "mean_absolute_difference_in_changes_between_members_as_percent_of_their_mean_size": 20.6}}}, {"quantity": "the largest rise on the whole way from the reactants to the products, any desorption included, in eV", "methods_and_checks": [{"for": ["Ge", "Si", "Sn", "Ti"], "about": "Plane-wave PAW DFT on slabs in VASP 6.6.1, with no zero-point terms. A learned potential proposed the structures, r²SCAN+rVV10 converged them, and any other method is a single point on those. This sort of step missed our check against measurements. Against 4 measured apparent activation energies, of silanes with silica's OH and of water with Al–CH₃, with zero-point terms added, r²SCAN+rVV10 was off by 0.27 eV on average (31% of their mean size), and too low in 2. On the same structures the error was 0.26 eV (30%) in HSE06-D3(BJ), 0.28 eV (33%) in rev-vdW-DF2, 0.48 eV (56%) in RPBE. Of 5 differences over 0.3 eV between those cases, r²SCAN+rVV10 had the right sign in 3, and was off by 0.45 eV (55%) on average. One reference was measured in supercritical CO₂, and one is our slope through two measured rates. No barrier of a metal precursor, or on a nitride, was checked. As a rough test of energies, one molecule's ligand exchanges in r²SCAN+rVV10 released this share of a whole cycle's measured heat, which includes the film's condensation: 72% for Al₂O₃. These checks, and any counts of repeated searches, are from calculations in our DFT code, another code. On our DFT code's structures for 81 cases, VASP's barriers and energies differed from that code's by a mean 0.016 eV in r²SCAN+rVV10 (1.4% of their mean size), by 0.009 eV or less in HSE06-D3(BJ) and RPBE (under 1%), and by 0.031 eV in rev-vdW-DF2 (3%). In the 38 quickest of 64 cases that were repeated whole, r²SCAN+rVV10's values differed by a median 0.013 eV (1%). But three of those searches ended with another path or site, and had values up to fourfold, or 1.5 eV, apart. RPBE has no dispersion term, so can put a state that dispersion binds, as it does a large adsorbed molecule, far too high. The methods' agreement is therefore also counted without it. A value “on a cluster” is a hybrid's on the slab, corrected to the named method on a cluster that is cut from it, and so isn't independent of that hybrid's."}, {"for": ["Zr"], "about": "Plane-wave PAW DFT on slabs in VASP 6.6.1, with no zero-point terms. A learned potential proposed the structures, r²SCAN+rVV10 converged them, and any other method is a single point on those. This sort of step missed our check against measurements. Against 4 measured apparent activation energies, of silanes with silica's OH and of water with Al–CH₃, with zero-point terms added, r²SCAN+rVV10 was off by 0.27 eV on average (31% of their mean size), and too low in 2. On the same structures the error was 0.26 eV (30%) in HSE06-D3(BJ), 0.28 eV (33%) in rev-vdW-DF2, 0.48 eV (56%) in RPBE. Of 5 differences over 0.3 eV between those cases, r²SCAN+rVV10 had the right sign in 3, and was off by 0.45 eV (55%) on average. One reference was measured in supercritical CO₂, and one is our slope through two measured rates. No barrier of a metal precursor, or on a nitride, was checked. As a rough test of energies, one molecule's ligand exchanges in r²SCAN+rVV10 released this share of a whole cycle's measured heat, which includes the film's condensation: 72% for Al₂O₃. These checks, and any counts of repeated searches, are from calculations in our DFT code, another code. On our DFT code's structures for 81 cases, VASP's barriers and energies differed from that code's by a mean 0.016 eV in r²SCAN+rVV10 (1.4% of their mean size), by 0.009 eV or less in HSE06-D3(BJ) and RPBE (under 1%), and by 0.031 eV in rev-vdW-DF2 (3%). In the 38 quickest of 64 cases that were repeated whole, r²SCAN+rVV10's values differed by a median 0.013 eV (1%). But three of those searches ended with another path or site, and had values up to fourfold, or 1.5 eV, apart. RPBE has no dispersion term, so can put a state that dispersion binds, as it does a large adsorbed molecule, far too high. The methods' agreement is therefore also counted without it."}], "members": [{"member": "Ge", "r²SCAN+rVV10": 1.08, "CCSD(T) on a cluster": 1.36, "HSE06-D3(BJ)": 1.24, "rev-vdW-DF2": 1.11, "RPBE": 1.31, "ωB97M-V on a cluster": 1.21}, {"member": "Si", "r²SCAN+rVV10": 0.82, "CCSD(T) on a cluster": 1.05, "HSE06-D3(BJ)": 0.91, "rev-vdW-DF2": 0.86, "RPBE": 1.09, "ωB97M-V on a cluster": 0.93}, {"member": "Sn", "note": "Its own record lists a doubt.", "r²SCAN+rVV10": 1.49, "CCSD(T) on a cluster": 1.4, "HSE06-D3(BJ)": 1.58, "rev-vdW-DF2": 1.36, "RPBE": 1.05, "ωB97M-V on a cluster": 1.52}, {"member": "Ti", "r²SCAN+rVV10": 0.96, "CCSD(T) on a cluster": 1.13, "HSE06-D3(BJ)": 1.05, "rev-vdW-DF2": 0.85, "RPBE": 0.61, "ωB97M-V on a cluster": 1.09}, {"member": "Zr", "note": "Its own record lists a doubt.", "r²SCAN+rVV10": 1.22, "HSE06-D3(BJ)": 1.42, "rev-vdW-DF2": 1.15, "RPBE": 1.37}], "agreement": {"margin": 0.03, "all methods but CCSD(T) on a cluster and RPBE and ωB97M-V on a cluster": {"on_each_member's_sign": {"agree": 5, "disagree": 0}, "on_each_pair's_order": {"agree": 9, "disagree": 0, "too_close_to_tell": 1}}, "all methods": {"on_each_member's_sign": {"agree": 5, "disagree": 0}, "on_each_pair's_order": {"agree": 6, "disagree": 4}}, "HSE06-D3(BJ) against r²SCAN+rVV10": {"on_each_member's_sign": {"agree": 5, "disagree": 0}, "on_each_pair's_order": {"agree": 10, "disagree": 0}, "mean_difference": 0.126, "mean_absolute_difference_as_percent_of_the_mean_size": 11.3, "mean_absolute_difference_in_changes_between_members_as_percent_of_their_mean_size": 18.1}, "rev-vdW-DF2 against r²SCAN+rVV10": {"on_each_member's_sign": {"agree": 5, "disagree": 0}, "on_each_pair's_order": {"agree": 9, "disagree": 0, "too_close_to_tell": 1}, "mean_difference": -0.048, "mean_absolute_difference_as_percent_of_the_mean_size": 6.8, "mean_absolute_difference_in_changes_between_members_as_percent_of_their_mean_size": 30.0}, "RPBE against r²SCAN+rVV10": {"on_each_member's_sign": {"agree": 5, "disagree": 0}, "on_each_pair's_order": {"agree": 6, "disagree": 4}, "mean_difference": -0.028, "mean_absolute_difference_as_percent_of_the_mean_size": 25.9, "mean_absolute_difference_in_changes_between_members_as_percent_of_their_mean_size": 125.0}, "CCSD(T) on a cluster against r²SCAN+rVV10": {"on_each_member's_sign": {"agree": 4, "disagree": 0}, "on_each_pair's_order": {"agree": 6, "disagree": 0}, "mean_difference": 0.147, "mean_absolute_difference_as_percent_of_the_mean_size": 17.7, "mean_absolute_difference_in_changes_between_members_as_percent_of_their_mean_size": 54.9}, "ωB97M-V on a cluster against r²SCAN+rVV10": {"on_each_member's_sign": {"agree": 4, "disagree": 0}, "on_each_pair's_order": {"agree": 6, "disagree": 0}, "mean_difference": 0.1, "mean_absolute_difference_as_percent_of_the_mean_size": 9.2, "mean_absolute_difference_in_changes_between_members_as_percent_of_their_mean_size": 15.0}}}, {"quantity": "the saddle's energy from the gas, in eV", "methods_and_checks": [{"for": ["Ge", "Si", "Sn", "Ti"], "about": "Plane-wave PAW DFT on slabs in VASP 6.6.1, with no zero-point terms. A learned potential proposed the structures, r²SCAN+rVV10 converged them, and any other method is a single point on those. This sort of step missed our check against measurements. Against 4 measured apparent activation energies, of silanes with silica's OH and of water with Al–CH₃, with zero-point terms added, r²SCAN+rVV10 was off by 0.27 eV on average (31% of their mean size), and too low in 2. On the same structures the error was 0.26 eV (30%) in HSE06-D3(BJ), 0.28 eV (33%) in rev-vdW-DF2, 0.48 eV (56%) in RPBE. Of 5 differences over 0.3 eV between those cases, r²SCAN+rVV10 had the right sign in 3, and was off by 0.45 eV (55%) on average. One reference was measured in supercritical CO₂, and one is our slope through two measured rates. No barrier of a metal precursor, or on a nitride, was checked. As a rough test of energies, one molecule's ligand exchanges in r²SCAN+rVV10 released this share of a whole cycle's measured heat, which includes the film's condensation: 72% for Al₂O₃. These checks, and any counts of repeated searches, are from calculations in our DFT code, another code. On our DFT code's structures for 81 cases, VASP's barriers and energies differed from that code's by a mean 0.016 eV in r²SCAN+rVV10 (1.4% of their mean size), by 0.009 eV or less in HSE06-D3(BJ) and RPBE (under 1%), and by 0.031 eV in rev-vdW-DF2 (3%). In the 38 quickest of 64 cases that were repeated whole, r²SCAN+rVV10's values differed by a median 0.013 eV (1%). But three of those searches ended with another path or site, and had values up to fourfold, or 1.5 eV, apart. RPBE has no dispersion term, so can put a state that dispersion binds, as it does a large adsorbed molecule, far too high. The methods' agreement is therefore also counted without it. A value “on a cluster” is a hybrid's on the slab, corrected to the named method on a cluster that is cut from it, and so isn't independent of that hybrid's."}, {"for": ["Zr"], "about": "Plane-wave PAW DFT on slabs in VASP 6.6.1, with no zero-point terms. A learned potential proposed the structures, r²SCAN+rVV10 converged them, and any other method is a single point on those. This sort of step missed our check against measurements. Against 4 measured apparent activation energies, of silanes with silica's OH and of water with Al–CH₃, with zero-point terms added, r²SCAN+rVV10 was off by 0.27 eV on average (31% of their mean size), and too low in 2. On the same structures the error was 0.26 eV (30%) in HSE06-D3(BJ), 0.28 eV (33%) in rev-vdW-DF2, 0.48 eV (56%) in RPBE. Of 5 differences over 0.3 eV between those cases, r²SCAN+rVV10 had the right sign in 3, and was off by 0.45 eV (55%) on average. One reference was measured in supercritical CO₂, and one is our slope through two measured rates. No barrier of a metal precursor, or on a nitride, was checked. As a rough test of energies, one molecule's ligand exchanges in r²SCAN+rVV10 released this share of a whole cycle's measured heat, which includes the film's condensation: 72% for Al₂O₃. These checks, and any counts of repeated searches, are from calculations in our DFT code, another code. On our DFT code's structures for 81 cases, VASP's barriers and energies differed from that code's by a mean 0.016 eV in r²SCAN+rVV10 (1.4% of their mean size), by 0.009 eV or less in HSE06-D3(BJ) and RPBE (under 1%), and by 0.031 eV in rev-vdW-DF2 (3%). In the 38 quickest of 64 cases that were repeated whole, r²SCAN+rVV10's values differed by a median 0.013 eV (1%). But three of those searches ended with another path or site, and had values up to fourfold, or 1.5 eV, apart. RPBE has no dispersion term, so can put a state that dispersion binds, as it does a large adsorbed molecule, far too high. The methods' agreement is therefore also counted without it."}], "members": [{"member": "Ge", "r²SCAN+rVV10": 0.34, "CCSD(T) on a cluster": 0.68, "HSE06-D3(BJ)": 0.49, "rev-vdW-DF2": 0.42, "RPBE": 0.96, "ωB97M-V on a cluster": 0.53}, {"member": "Si", "r²SCAN+rVV10": 0.05, "CCSD(T) on a cluster": 0.34, "HSE06-D3(BJ)": 0.16, "rev-vdW-DF2": 0.15, "RPBE": 0.69, "ωB97M-V on a cluster": 0.21}, {"member": "Sn", "note": "Its own record lists a doubt. Its saddle is very loose, or another motion's.", "r²SCAN+rVV10": 0.26, "CCSD(T) on a cluster": 0.56, "HSE06-D3(BJ)": 0.4, "rev-vdW-DF2": 0.36, "RPBE": 0.86, "ωB97M-V on a cluster": 0.45}, {"member": "Ti", "r²SCAN+rVV10": -0.11, "CCSD(T) on a cluster": 0.16, "HSE06-D3(BJ)": -0.01, "rev-vdW-DF2": -0.06, "RPBE": 0.3, "ωB97M-V on a cluster": 0.05}, {"member": "Zr", "note": "Its own record lists a doubt. Its saddle is very loose, or another motion's.", "r²SCAN+rVV10": -0.13, "HSE06-D3(BJ)": -0.06, "rev-vdW-DF2": -0.1, "RPBE": 0.64}], "agreement": {"margin": 0.03, "all methods but CCSD(T) on a cluster and RPBE and ωB97M-V on a cluster": {"on_each_member's_sign": {"agree": 4, "disagree": 0, "too_close_to_tell": 1}, "on_each_pair's_order": {"agree": 9, "disagree": 0, "too_close_to_tell": 1}}, "all methods": {"on_each_member's_sign": {"agree": 3, "disagree": 2}, "on_each_pair's_order": {"agree": 9, "disagree": 1}}, "HSE06-D3(BJ) against r²SCAN+rVV10": {"on_each_member's_sign": {"agree": 4, "disagree": 0, "too_close_to_tell": 1}, "on_each_pair's_order": {"agree": 9, "disagree": 0, "too_close_to_tell": 1}, "mean_difference": 0.114, "mean_absolute_difference_as_percent_of_the_mean_size": 64.0, "mean_absolute_difference_in_changes_between_members_as_percent_of_their_mean_size": 15.3}, "rev-vdW-DF2 against r²SCAN+rVV10": {"on_each_member's_sign": {"agree": 5, "disagree": 0}, "on_each_pair's_order": {"agree": 9, "disagree": 0, "too_close_to_tell": 1}, "mean_difference": 0.072, "mean_absolute_difference_as_percent_of_the_mean_size": 40.4, "mean_absolute_difference_in_changes_between_members_as_percent_of_their_mean_size": 14.5}, "RPBE against r²SCAN+rVV10": {"on_each_member's_sign": {"agree": 3, "disagree": 2}, "on_each_pair's_order": {"agree": 9, "disagree": 0, "too_close_to_tell": 1}, "mean_difference": 0.608, "mean_absolute_difference_as_percent_of_the_mean_size": 341.6, "mean_absolute_difference_in_changes_between_members_as_percent_of_their_mean_size": 58.0}, "CCSD(T) on a cluster against r²SCAN+rVV10": {"on_each_member's_sign": {"agree": 3, "disagree": 1}, "on_each_pair's_order": {"agree": 6, "disagree": 0}, "mean_difference": 0.3, "mean_absolute_difference_as_percent_of_the_mean_size": 157.9, "mean_absolute_difference_in_changes_between_members_as_percent_of_their_mean_size": 14.1}, "ωB97M-V on a cluster against r²SCAN+rVV10": {"on_each_member's_sign": {"agree": 3, "disagree": 1}, "on_each_pair's_order": {"agree": 6, "disagree": 0}, "mean_difference": 0.175, "mean_absolute_difference_as_percent_of_the_mean_size": 92.1, "mean_absolute_difference_in_changes_between_members_as_percent_of_their_mean_size": 7.7}}}, {"quantity": "the adsorption energy, in eV", "methods_and_checks": [{"for": ["Ge", "Si", "Sn", "Ti"], "about": "Plane-wave PAW DFT on slabs in VASP 6.6.1, with no zero-point terms. A learned potential proposed the structures, r²SCAN+rVV10 converged them, and any other method is a single point on those. This sort of step missed our check against measurements. Against 4 measured apparent activation energies, of silanes with silica's OH and of water with Al–CH₃, with zero-point terms added, r²SCAN+rVV10 was off by 0.27 eV on average (31% of their mean size), and too low in 2. On the same structures the error was 0.26 eV (30%) in HSE06-D3(BJ), 0.28 eV (33%) in rev-vdW-DF2, 0.48 eV (56%) in RPBE. Of 5 differences over 0.3 eV between those cases, r²SCAN+rVV10 had the right sign in 3, and was off by 0.45 eV (55%) on average. One reference was measured in supercritical CO₂, and one is our slope through two measured rates. No barrier of a metal precursor, or on a nitride, was checked. As a rough test of energies, one molecule's ligand exchanges in r²SCAN+rVV10 released this share of a whole cycle's measured heat, which includes the film's condensation: 72% for Al₂O₃. These checks, and any counts of repeated searches, are from calculations in our DFT code, another code. On our DFT code's structures for 81 cases, VASP's barriers and energies differed from that code's by a mean 0.016 eV in r²SCAN+rVV10 (1.4% of their mean size), by 0.009 eV or less in HSE06-D3(BJ) and RPBE (under 1%), and by 0.031 eV in rev-vdW-DF2 (3%). In the 38 quickest of 64 cases that were repeated whole, r²SCAN+rVV10's values differed by a median 0.013 eV (1%). But three of those searches ended with another path or site, and had values up to fourfold, or 1.5 eV, apart. RPBE has no dispersion term, so can put a state that dispersion binds, as it does a large adsorbed molecule, far too high. The methods' agreement is therefore also counted without it. A value “on a cluster” is a hybrid's on the slab, corrected to the named method on a cluster that is cut from it, and so isn't independent of that hybrid's."}, {"for": ["Zr"], "about": "Plane-wave PAW DFT on slabs in VASP 6.6.1, with no zero-point terms. A learned potential proposed the structures, r²SCAN+rVV10 converged them, and any other method is a single point on those. This sort of step missed our check against measurements. Against 4 measured apparent activation energies, of silanes with silica's OH and of water with Al–CH₃, with zero-point terms added, r²SCAN+rVV10 was off by 0.27 eV on average (31% of their mean size), and too low in 2. On the same structures the error was 0.26 eV (30%) in HSE06-D3(BJ), 0.28 eV (33%) in rev-vdW-DF2, 0.48 eV (56%) in RPBE. Of 5 differences over 0.3 eV between those cases, r²SCAN+rVV10 had the right sign in 3, and was off by 0.45 eV (55%) on average. One reference was measured in supercritical CO₂, and one is our slope through two measured rates. No barrier of a metal precursor, or on a nitride, was checked. As a rough test of energies, one molecule's ligand exchanges in r²SCAN+rVV10 released this share of a whole cycle's measured heat, which includes the film's condensation: 72% for Al₂O₃. These checks, and any counts of repeated searches, are from calculations in our DFT code, another code. On our DFT code's structures for 81 cases, VASP's barriers and energies differed from that code's by a mean 0.016 eV in r²SCAN+rVV10 (1.4% of their mean size), by 0.009 eV or less in HSE06-D3(BJ) and RPBE (under 1%), and by 0.031 eV in rev-vdW-DF2 (3%). In the 38 quickest of 64 cases that were repeated whole, r²SCAN+rVV10's values differed by a median 0.013 eV (1%). But three of those searches ended with another path or site, and had values up to fourfold, or 1.5 eV, apart. RPBE has no dispersion term, so can put a state that dispersion binds, as it does a large adsorbed molecule, far too high. The methods' agreement is therefore also counted without it."}], "members": [{"member": "Ge", "r²SCAN+rVV10": -0.71, "CCSD(T) on a cluster": -0.68, "HSE06-D3(BJ)": -0.71, "rev-vdW-DF2": -0.66, "RPBE": -0.35, "ωB97M-V on a cluster": -0.68}, {"member": "Si", "r²SCAN+rVV10": -0.76, "CCSD(T) on a cluster": -0.72, "HSE06-D3(BJ)": -0.75, "rev-vdW-DF2": -0.71, "RPBE": -0.39, "ωB97M-V on a cluster": -0.72}, {"member": "Sn", "note": "Its own record lists a doubt.", "r²SCAN+rVV10": -0.88, "CCSD(T) on a cluster": -0.7, "HSE06-D3(BJ)": -0.75, "rev-vdW-DF2": -0.7, "RPBE": -0.19, "ωB97M-V on a cluster": -0.8}, {"member": "Ti", "r²SCAN+rVV10": -1.04, "CCSD(T) on a cluster": -0.96, "HSE06-D3(BJ)": -0.99, "rev-vdW-DF2": -0.88, "RPBE": -0.31, "ωB97M-V on a cluster": -1.04}, {"member": "Zr", "note": "Its own record lists a doubt. In its adsorbed state a bond of the surface's own has already changed.", "r²SCAN+rVV10": -1.09, "HSE06-D3(BJ)": -1.1, "rev-vdW-DF2": -0.98, "RPBE": -0.72}], "agreement": {"margin": 0.03, "all methods but CCSD(T) on a cluster and RPBE and ωB97M-V on a cluster": {"on_each_member's_sign": {"agree": 5, "disagree": 0}, "on_each_pair's_order": {"agree": 9, "disagree": 0, "too_close_to_tell": 1}}, "all methods": {"on_each_member's_sign": {"agree": 5, "disagree": 0}, "on_each_pair's_order": {"agree": 6, "disagree": 4}}, "HSE06-D3(BJ) against r²SCAN+rVV10": {"on_each_member's_sign": {"agree": 5, "disagree": 0}, "on_each_pair's_order": {"agree": 9, "disagree": 0, "too_close_to_tell": 1}, "mean_difference": 0.036, "mean_absolute_difference_as_percent_of_the_mean_size": 4.5, "mean_absolute_difference_in_changes_between_members_as_percent_of_their_mean_size": 31.7}, "rev-vdW-DF2 against r²SCAN+rVV10": {"on_each_member's_sign": {"agree": 5, "disagree": 0}, "on_each_pair's_order": {"agree": 9, "disagree": 0, "too_close_to_tell": 1}, "mean_difference": 0.11, "mean_absolute_difference_as_percent_of_the_mean_size": 12.3, "mean_absolute_difference_in_changes_between_members_as_percent_of_their_mean_size": 35.6}, "RPBE against r²SCAN+rVV10": {"on_each_member's_sign": {"agree": 5, "disagree": 0}, "on_each_pair's_order": {"agree": 6, "disagree": 4}, "mean_difference": 0.504, "mean_absolute_difference_as_percent_of_the_mean_size": 56.2, "mean_absolute_difference_in_changes_between_members_as_percent_of_their_mean_size": 101.9}, "CCSD(T) on a cluster against r²SCAN+rVV10": {"on_each_member's_sign": {"agree": 4, "disagree": 0}, "on_each_pair's_order": {"agree": 4, "disagree": 0, "too_close_to_tell": 2}, "mean_difference": 0.0825, "mean_absolute_difference_as_percent_of_the_mean_size": 9.7, "mean_absolute_difference_in_changes_between_members_as_percent_of_their_mean_size": 44.1}, "ωB97M-V on a cluster against r²SCAN+rVV10": {"on_each_member's_sign": {"agree": 4, "disagree": 0}, "on_each_pair's_order": {"agree": 6, "disagree": 0}, "mean_difference": 0.0375, "mean_absolute_difference_as_percent_of_the_mean_size": 4.4, "mean_absolute_difference_in_changes_between_members_as_percent_of_their_mean_size": 22.5}}}, {"quantity": "the reaction energy, in eV", "methods_and_checks": [{"for": ["Ge", "Si", "Sn", "Ti"], "about": "Plane-wave PAW DFT on slabs in VASP 6.6.1, with no zero-point terms. A learned potential proposed the structures, r²SCAN+rVV10 converged them, and any other method is a single point on those. This sort of step missed our check against measurements. Against 4 measured apparent activation energies, of silanes with silica's OH and of water with Al–CH₃, with zero-point terms added, r²SCAN+rVV10 was off by 0.27 eV on average (31% of their mean size), and too low in 2. On the same structures the error was 0.26 eV (30%) in HSE06-D3(BJ), 0.28 eV (33%) in rev-vdW-DF2, 0.48 eV (56%) in RPBE. Of 5 differences over 0.3 eV between those cases, r²SCAN+rVV10 had the right sign in 3, and was off by 0.45 eV (55%) on average. One reference was measured in supercritical CO₂, and one is our slope through two measured rates. No barrier of a metal precursor, or on a nitride, was checked. As a rough test of energies, one molecule's ligand exchanges in r²SCAN+rVV10 released this share of a whole cycle's measured heat, which includes the film's condensation: 72% for Al₂O₃. These checks, and any counts of repeated searches, are from calculations in our DFT code, another code. On our DFT code's structures for 81 cases, VASP's barriers and energies differed from that code's by a mean 0.016 eV in r²SCAN+rVV10 (1.4% of their mean size), by 0.009 eV or less in HSE06-D3(BJ) and RPBE (under 1%), and by 0.031 eV in rev-vdW-DF2 (3%). In the 38 quickest of 64 cases that were repeated whole, r²SCAN+rVV10's values differed by a median 0.013 eV (1%). But three of those searches ended with another path or site, and had values up to fourfold, or 1.5 eV, apart. RPBE has no dispersion term, so can put a state that dispersion binds, as it does a large adsorbed molecule, far too high. The methods' agreement is therefore also counted without it. A value “on a cluster” is a hybrid's on the slab, corrected to the named method on a cluster that is cut from it, and so isn't independent of that hybrid's."}, {"for": ["Zr"], "about": "Plane-wave PAW DFT on slabs in VASP 6.6.1, with no zero-point terms. A learned potential proposed the structures, r²SCAN+rVV10 converged them, and any other method is a single point on those. This sort of step missed our check against measurements. Against 4 measured apparent activation energies, of silanes with silica's OH and of water with Al–CH₃, with zero-point terms added, r²SCAN+rVV10 was off by 0.27 eV on average (31% of their mean size), and too low in 2. On the same structures the error was 0.26 eV (30%) in HSE06-D3(BJ), 0.28 eV (33%) in rev-vdW-DF2, 0.48 eV (56%) in RPBE. Of 5 differences over 0.3 eV between those cases, r²SCAN+rVV10 had the right sign in 3, and was off by 0.45 eV (55%) on average. One reference was measured in supercritical CO₂, and one is our slope through two measured rates. No barrier of a metal precursor, or on a nitride, was checked. As a rough test of energies, one molecule's ligand exchanges in r²SCAN+rVV10 released this share of a whole cycle's measured heat, which includes the film's condensation: 72% for Al₂O₃. These checks, and any counts of repeated searches, are from calculations in our DFT code, another code. On our DFT code's structures for 81 cases, VASP's barriers and energies differed from that code's by a mean 0.016 eV in r²SCAN+rVV10 (1.4% of their mean size), by 0.009 eV or less in HSE06-D3(BJ) and RPBE (under 1%), and by 0.031 eV in rev-vdW-DF2 (3%). In the 38 quickest of 64 cases that were repeated whole, r²SCAN+rVV10's values differed by a median 0.013 eV (1%). But three of those searches ended with another path or site, and had values up to fourfold, or 1.5 eV, apart. RPBE has no dispersion term, so can put a state that dispersion binds, as it does a large adsorbed molecule, far too high. The methods' agreement is therefore also counted without it."}], "members": [{"member": "Ge", "r²SCAN+rVV10": 0.22, "HSE06-D3(BJ)": 0.44, "rev-vdW-DF2": 0.31, "RPBE": 0.29}, {"member": "Si", "r²SCAN+rVV10": -0.59, "HSE06-D3(BJ)": -0.38, "rev-vdW-DF2": -0.44, "RPBE": -0.51}, {"member": "Sn", "note": "Its own record lists a doubt.", "r²SCAN+rVV10": 0.61, "CCSD(T) on a cluster": 0.7, "HSE06-D3(BJ)": 0.83, "rev-vdW-DF2": 0.66, "RPBE": 0.63, "ωB97M-V on a cluster": 0.72}, {"member": "Ti", "r²SCAN+rVV10": -0.09, "CCSD(T) on a cluster": 0.02, "HSE06-D3(BJ)": 0.06, "rev-vdW-DF2": -0.03, "RPBE": -0.1, "ωB97M-V on a cluster": -0.12}, {"member": "Zr", "note": "Its own record lists a doubt.", "r²SCAN+rVV10": 0.13, "HSE06-D3(BJ)": 0.32, "rev-vdW-DF2": 0.17, "RPBE": 0.28}], "agreement": {"margin": 0.03, "all methods but RPBE and CCSD(T) on a cluster and ωB97M-V on a cluster": {"on_each_member's_sign": {"agree": 4, "disagree": 1}, "on_each_pair's_order": {"agree": 10, "disagree": 0}}, "all methods": {"on_each_member's_sign": {"agree": 4, "disagree": 1}, "on_each_pair's_order": {"agree": 9, "disagree": 0, "too_close_to_tell": 1}}, "HSE06-D3(BJ) against r²SCAN+rVV10": {"on_each_member's_sign": {"agree": 4, "disagree": 1}, "on_each_pair's_order": {"agree": 10, "disagree": 0}, "mean_difference": 0.198, "mean_absolute_difference_as_percent_of_the_mean_size": 60.4, "mean_absolute_difference_in_changes_between_members_as_percent_of_their_mean_size": 6.3}, "rev-vdW-DF2 against r²SCAN+rVV10": {"on_each_member's_sign": {"agree": 4, "disagree": 0, "too_close_to_tell": 1}, "on_each_pair's_order": {"agree": 10, "disagree": 0}, "mean_difference": 0.078, "mean_absolute_difference_as_percent_of_the_mean_size": 23.8, "mean_absolute_difference_in_changes_between_members_as_percent_of_their_mean_size": 9.6}, "RPBE against r²SCAN+rVV10": {"on_each_member's_sign": {"agree": 5, "disagree": 0}, "on_each_pair's_order": {"agree": 9, "disagree": 0, "too_close_to_tell": 1}, "mean_difference": 0.062, "mean_absolute_difference_as_percent_of_the_mean_size": 20.1, "mean_absolute_difference_in_changes_between_members_as_percent_of_their_mean_size": 14.0}, "CCSD(T) on a cluster against r²SCAN+rVV10": {"on_each_member's_sign": {"agree": 1, "disagree": 0, "too_close_to_tell": 1}, "on_each_pair's_order": {"agree": 1, "disagree": 0}, "mean_difference": 0.1, "mean_absolute_difference_as_percent_of_the_mean_size": 28.6, "mean_absolute_difference_in_changes_between_members_as_percent_of_their_mean_size": 2.9}, "ωB97M-V on a cluster against r²SCAN+rVV10": {"on_each_member's_sign": {"agree": 2, "disagree": 0}, "on_each_pair's_order": {"agree": 1, "disagree": 0}, "mean_difference": 0.04, "mean_absolute_difference_as_percent_of_the_mean_size": 20.0, "mean_absolute_difference_in_changes_between_members_as_percent_of_their_mean_size": 20.0}}}]}